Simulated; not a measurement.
{"formula": "CaY3Ag4", "space_group": "P4/mmm", "property": "electric field gradients and quadrupole couplings", "method": {"name": "r²SCAN", "program": "dft", "known_error": "In our tests on 74 crystals, 83 quadrupole couplings of various elements lay typically 10% from the measured ones, and within 25% four times in five, though small ones can be far off."}, "caution": "Some of these results are doubtful; see the notes after them.", "structure": {"cell": {"a": 5.145, "c": 7.253}, "sites": [["Ca", "1a", 0, 0, 0], ["Y", "1b", 0, 0, 0.5], ["Y", "1c", 0.5, 0.5, 0], ["Y", "1d", 0.5, 0.5, 0.5], ["Ag", "4i", 0, 0.5, 0.258]], "relaxed_in": "r²SCAN", "starting_structure": "a calculated one from the Alexandria database"}, "values": {"sites": null}, "ground_state": {"method": "r²SCAN", "program": "dft", "energy_above_hull_meV_per_atom": 11, "magnetic_order": "none"}, "notes_on_the_results": {"notes": ["The gradients are for atoms at rest. Vzz is the tensor's principal value of largest size, in 10²¹ V/m², and η its asymmetry. C_Q is the size of eQVzz/h, for ⁴³Ca, which has spin 7/2 and Q = −40.8 mb (Stone, IAEA, INDC(NDS)-0833, 2021). A site's number counts its element's sites in the structure's order. None is given as a value, since a gradient at Ca didn't settle.", "The gradient at Ca didn't settle, since its Vzz of about +0.05 changes by 0.07 on a coarser mesh of k-points.", "Vzz at other sites: Y1 +1.46, Y2 −1.72, Y3 −0.39, Ag +1.66 (with η = 0.87, so of unsure sign).", "At another element's site that isn't called unsure, a coarser mesh of k-points may change the gradient by up to a quarter, or by 0.04 × 10²¹ V/m² where it is small."]}, "run_times": {"this_property": ["r²SCAN single point with electric field gradients (8 atoms, 1,936 k-points): 12 s on 16 vCPUs (AMD EPYC).", "r²SCAN single point with electric field gradients (8 atoms, 972 k-points): 26 s on 4 vCPUs (AMD EPYC).", "Together these used 4.9 vCPU-minutes."]}}